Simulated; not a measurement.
{"title": "Selective deposition: binding and first reactions of MeSH [methanethiol] on amorphous Si₃N₄ with 4.3 NH₂ and 4.3 NH per nm²", "notation": "A star marks what is bound to the surface.", "series": [{"series": "Selective deposition: MeSH [methanethiol] on each surface", "what_changes": "the surface"}, {"series": "Selective deposition: each inhibitor on amorphous Si₃N₄ with 4.3 NH₂ and 4.3 NH per nm²", "what_changes": "the inhibitor"}], "method": {"slab": "The slab was cut from a glass that learned NEP potentials quenched from the melt, and that r²SCAN+rVV10 relaxed to zero stress. Its lower part is held, and the cut bonds there are capped with H. The learned PET-MAD-S 1.6 annealed both the glass and the slab's top, and r²SCAN+rVV10 then chose among several forms. For this record DFT relaxed all but the 39 held atoms of the slab's 105 (Si₃₁N₄₆H₂₈), in a periodic cell of 10.73 by 10.87 Å at 87° (1.16 nm²) that is 27.5 Å high.", "dft": "Plane-wave PAW DFT, with a cutoff of 510 eV (around which the plane waves fade out), the Γ point alone, Gaussian smearing of 0.01 eV and a dipole correction. Each gas is one molecule in a box, at the same cutoff. Structures were converged on r²SCAN+rVV10's own forces, to 0.03 eV/Å unless a doubt says otherwise, by our optimiser, in which a learned potential only chooses the next point. Each energy is then a single point with a search for lower electronic states, magnetic ones included. The values in HSE06-D3(BJ), optB88-vdW, rev-vdW-DF2 and ωB97M-V are such single points on r²SCAN+rVV10's structures, and not those methods' own minima or saddles.", "search_for_poses": "Poses of the whole molecule were proposed by the learned potential PET-MAD-S 1.6.0 and another learned potential, from 208 starts and by brief heating. DFT relaxed 6 of the lowest. The bound state is the lowest that stayed whole, of those and of the reactions' own starts, and a lower one may exist.", "search_for_reactions": "The sorts of reaction were chosen by rule, from the molecule's groups and the face's sites. Each was searched with the potential PET-MAD (PET-MAD-S 1.6, learned from r²SCAN without spin), with D3(BJ) added, from many docked starts at a few sites of each kind and from the lowest poses, by climbing from half-made bonds and by driving them. A second search with a learned potential proposed further paths. DFT followed the likeliest paths of the likeliest sorts, going by their tops and by how firmly their products are held. A product is its own path's, and a lower one may lie at another site. A saddle has a negative curvature in DFT, and was followed down on both sides. No barrier was searched for between the gas, the bound state and a path's own start. A lower path, or another reaction altogether, may exist.", "warnings": "The optimiser's points go through the program's interface for dynamics, which can warn of a trajectory's energy whenever the search jumps to an unrelated structure. A real change of electronic state at a given structure shows against its single point, and is then listed as a doubt.", "states": "All of these are r²SCAN+rVV10's, unless a key names another method. An atom's number is its place in the cell, and a bonded neighbour is any atom within about 1.3 times the sum of the covalent radii, which at a saddle can be a mere contact. Energies count from the surface before the step, with any arriving gas far away. An imaginary wavenumber is from DFT's curvature along a direction that the optimiser's model gave, so its size is a lower limit. A slab's gap and edges are those of the whole thin slab at its k-points, surface states and underside included, so they aren't the material's own. Where a molecule has no bound empty level, its LUMO is a state of its box. The dipole is the whole cell's, and is positive where its positive end is on top. Lists of vibrations hold the other atoms still, and so can give a smaller imaginary one. Positions are those of the molecule and the atoms that hold it, with the vacuum along +z."}, "known_errors": ["This method's transition states missed our check against measurements: r²SCAN+rVV10 put 18 of 19, mostly of small molecules on silicon and metals, lower against the gas than experiments do, and was off by 0.38 eV on average (76% of their mean size, or 3.7 decades in a rate at 250 °C), and rev-vdW-DF2 by 0.30 eV (59%). A second check judged r²SCAN+rVV10's mean errors by pass marks that we fixed beforehand. Its measurements are mostly of small molecules, and its desorptions mostly of weakly bound ones, near 200 K. The 55 free-energy barriers to desorption from metals were 22% off, mostly too high, which passes, but is no better than guessing one value for all (rev-vdW-DF2 was 30% off, mostly too low, and misses). Without Au and Ag r²SCAN+rVV10's error is 32%, which would miss. The 31 on bare oxides and graphite were 18% off, which passes (rev-vdW-DF2 was 29% off, and misses). The 20 prefactors of desorption were 1.5 decades off, mostly too high, which only just passes, but is no better than guessing one value for all. The 16 free-energy barriers to a first reaction on metals were 26% off, mostly too low, which misses (rev-vdW-DF2 was 26% off, mostly too low, and misses). The 14 free-energy barriers to a layer's decomposition on metals were 51% off, mostly too high, which misses, and is no better than guessing one value for all (rev-vdW-DF2 was 50% off, and misses). The worst was four times too high, in a perfect layer that left its fragments no free site, and 3 more layers gave no value. The 10 chances that a precursor reacts at a collision were 4.2 decades off, too high in 8, which misses, and is no better than guessing one value for all (rev-vdW-DF2 was 4.0 decades off, too high in 8, and misses). About half of those references are our estimates from the dose that saturates a face, whereas the calculation is for its best site. The 12 chances that H₂ or CH₄ reacts at a collision with a metal were 1.6 decades off, too high in 12, which passes (rev-vdW-DF2 was 1.0 decades off, too high in 10, and passes). The 43 full layers' densities were 27% off, which misses. On metals the outcome was right for 42 of 43 molecules that react on heating, and 18 of 27 that leave whole, which misses. Another 5 of its slowest cases hadn't ended. No rate was checked for a precursor of Mo, Ru or Hf, on a native oxide, or for any precursor on a layer.", "In r²SCAN+rVV10, 39 bound states moved by 0.02 eV on average (1% of the binding), and by 0.2 eV at most. The tops of 34 fastest reactions moved by 0.11 eV (11% of the barrier): four were lower by 0.1 to 0.5 eV, and three were higher, the worst by 0.8 and 1.2 eV. Once a slower reaction's top fell by 0.5 eV, which made it the fastest. Both searches share their potentials and their rules for sites, so they can miss the same path.", "Outside the rates, energies are electronic ones, extrapolated to no smearing, with no zero-point, thermal or entropy terms and no spin–orbit coupling. They hold for this slab and coverage, and the slab's size wasn't varied for this case.", "The face is one ideal slab, without steps, defects or impurities other than any that its description names, and it carries one such molecule in each cell.", "These are calculated steps on ideal slabs, and no forecast of whether or where a film grows, even where the methods agree. A rule that we built on such steps called 22 of 50 published cases of selective deposition rightly (44%), where always saying “no selectivity” gets 25.", "The Si₃N₄ slab isn't in its lowest form. The values here count from the slab as it was prepared, unless they say otherwise."], "doubts": ["This is one patch of 1.2 nm² of one glass, whose sites differ from each other and from other patches'. Its top has tetrahedra that share an edge, which may be unusually reactive."], "binding": {"value": {"quantity": "adsorption energy, which is negative where it binds. With its sign turned it's the barrier to desorption, if none lies in the way of adsorption", "eV": {"r²SCAN+rVV10": -0.61, "HSE06-D3(BJ)": -0.7, "optB88-vdW": -0.67, "rev-vdW-DF2": -0.58, "ωB97M-V": -0.57}, "agreement": "The slab's 5 methods with dispersion agree on the sign, and span 0.13 eV, or 21% of r²SCAN+rVV10's value."}, "relaxed_poses_above_the_lowest_in_r²SCAN+rVV10_eV": "0.00, 0.00, 0.07, 0.08, 0.08, 0.09. These are the relaxations' own energies, before any search for a lower magnetic state.", "held_by": "1 hydrogen bond between its H and the face's N and 1 hydrogen bond between its S and the face's H", "shortest_distances_Å": {"its H to the face's N": 1.98, "its S to the face's H": 2.46}, "states": {"the surface alone": {"bonded_neighbours_Å": {"N97": "H98 1.01, H99 1.01, Si63 1.72", "H101": "N100 1.01"}, "bader_charges_e": {"N97": -1.57, "H101": 0.38}, "gap_eV": {"r²SCAN+rVV10": 3.77, "HSE06-D3(BJ)": 4.4}, "band_edges_from_the_vacuum_eV": {"r²SCAN+rVV10": {"highest_filled": -4.53, "lowest_empty": -0.76}, "HSE06-D3(BJ)": {"highest_filled": -5.15, "lowest_empty": -0.75}}, "dipole_e_Å": 0.48}, "the free molecule": {"bonded_neighbours_Å": {"S107": "H111 1.34, C106 1.81", "H111": "S107 1.34"}, "bader_charges_e": {"S107": 0.02, "H111": -0.05}, "homo_lumo_gap_eV": {"r²SCAN+rVV10": 5.39, "HSE06-D3(BJ)": 5.77}}, "the bound molecule": {"bonded_neighbours_Å": {"N97": "H98 1.01, H99 1.01, Si63 1.74", "H101": "N100 1.02", "S107": "H111 1.37, C106 1.82", "H111": "S107 1.37"}, "bader_charges_e": {"N97": -1.53, "H101": 0.4, "S107": -0.17, "H111": 0.12, "sum over the atoms from the gas": -0.04}, "gap_eV": {"r²SCAN+rVV10": 3.85, "HSE06-D3(BJ)": 4.51}, "dipole_e_Å": 0.35}}, "vibrations": {"method": "r²SCAN+rVV10, harmonic, with imaginary wavenumbers written as negative", "moving_atoms": "CH6NS", "zero_point_energy_less_the_reactants_eV": 0.04, "wavenumbers_per_cm": [3580, 3481, 3129, 3117, 3028, 2288, 1547, 1475, 1458, 1333, 1128, 974, 889, 859, 713, 676, 650, 545, 398, 247, 189, 115, 110, 86, 70, 63, 45]}, "positions_Å": "Si63 1.45 4.25 12.37; N97 1.56 4.98 13.95; H98 1.12 5.89 14.03; H99 1.26 4.38 14.70; N100 7.05 7.67 14.04; H101 6.37 6.94 14.25; C106 3.92 7.21 15.75; S107 4.56 5.60 15.22; H108 2.98 7.09 16.29; H109 4.65 7.65 16.42; H110 3.78 7.87 14.89; H111 3.44 5.25 14.49"}, "reactions": [{"sort": "condensation of its S–H with the face's N–H group", "equation": "NH₂* + MeSH → SMe* + NH₃", "reacting_bonds": {"where_the_path's_search_began": "in place of an NH₂ bonded to one Si, with the molecule's hydrogen going straight to the NH₂", "bonds_to_form": ["H111–N103", "Si71–S107"], "bonds_to_break": ["S107–H111"], "bonds_free_to_break_or_stay": ["Si71–N103"]}, "outcome": "Two saddles were found on the path.", "values": [{"quantity": "barrier, from the bound molecule to the highest saddle", "eV": {"r²SCAN+rVV10": 1.12, "HSE06-D3(BJ)": 1.1, "optB88-vdW": 1.09, "rev-vdW-DF2": 1.03, "ωB97M-V": 1.14}, "agreement": "The slab's 5 methods with dispersion span 0.11 eV, or 10% of r²SCAN+rVV10's value."}, {"quantity": "energy of the highest saddle, from the reactants apart", "eV": {"r²SCAN+rVV10": 0.5, "HSE06-D3(BJ)": 0.39, "optB88-vdW": 0.42, "rev-vdW-DF2": 0.45, "ωB97M-V": 0.56}, "agreement": "The slab's 5 methods with dispersion agree on the sign, and span 0.17 eV, or 34% of r²SCAN+rVV10's value."}, {"quantity": "reaction energy with all the products on the surface, from the reactants apart", "eV": {"r²SCAN+rVV10": -0.61, "HSE06-D3(BJ)": -0.75, "optB88-vdW": -0.68, "rev-vdW-DF2": -0.62, "ωB97M-V": -0.6}, "agreement": "The slab's 5 methods with dispersion agree on the sign, and span 0.15 eV, or 25% of r²SCAN+rVV10's value."}, {"quantity": "reaction energy with the by-product in the gas, from the reactants apart", "eV": {"r²SCAN+rVV10": -0.05, "HSE06-D3(BJ)": -0.17, "optB88-vdW": -0.1, "rev-vdW-DF2": -0.09, "ωB97M-V": -0.03}, "agreement": "The slab's 5 methods with dispersion agree on the sign, and span 0.14 eV, about a value near zero."}, {"quantity": "desorption energy of the by-product, which includes the surface's relaxation afterwards, with no barrier searched for", "eV": {"r²SCAN+rVV10": 0.56, "HSE06-D3(BJ)": 0.58, "optB88-vdW": 0.58, "rev-vdW-DF2": 0.53, "ωB97M-V": 0.57}, "agreement": "The slab's 5 methods with dispersion agree on the sign, and span 0.05 eV, or 9% of r²SCAN+rVV10's value."}], "states": [{"state": "the path's start", "is": "a minimum", "energy_eV": -0.48, "lengths_Å": {"H111–N103": 2.1, "Si71–S107": 4.25, "S107–H111": 1.36, "Si71–N103": 1.72}, "bonded_neighbours_Å": {"Si71": "N103 1.72, N66 1.74, N70 1.78, N58 1.81", "N103": "H105 1.01, H104 1.01, Si71 1.72", "S107": "H111 1.36, C106 1.81", "H111": "S107 1.36"}, "bader_charges_e": {"Si71": 3.18, "N103": -1.55, "S107": -0.12, "H111": 0.09, "sum over the atoms from the gas": -0.03}, "gap_eV": {"r²SCAN+rVV10": 3.84, "HSE06-D3(BJ)": 4.52}, "dipole_e_Å": 0.19}, {"state": "saddle 1", "is": "a saddle", "energy_eV": 0.5, "lengths_Å": {"H111–N103": 1.03, "Si71–S107": 2.82, "S107–H111": 2.28, "Si71–N103": 1.88}, "angles_deg": {"S107–H111–N103": 123, "Si71–N103–H111": 106, "H111–S107–Si71": 54, "N103–Si71–S107": 76}, "imaginary_wavenumber_per_cm": 122, "bonded_neighbours_Å": {"Si71": "N66 1.73, N70 1.75, N103 1.88, N58 1.90", "N103": "H105 1.02, H104 1.03, H111 1.03, Si71 1.88", "S107": "C106 1.82", "H111": "N103 1.03"}, "bader_charges_e": {"Si71": 3.08, "N103": -1.4, "S107": -0.62, "H111": 0.47}, "gap_eV": {"r²SCAN+rVV10": 3.04, "HSE06-D3(BJ)": 3.59}, "dipole_e_Å": 0.11}, {"state": "intermediate 1", "is": "a minimum", "energy_eV": 0.22, "lengths_Å": {"H111–N103": 1.01, "Si71–S107": 2.25, "S107–H111": 2.61, "Si71–N103": 2.06}}, {"state": "saddle 2", "is": "a saddle", "energy_eV": 0.29, "lengths_Å": {"H111–N103": 1.01, "Si71–S107": 2.2, "S107–H111": 2.74, "Si71–N103": 2.55}, "angles_deg": {"S107–H111–N103": 93, "Si71–N103–H111": 110, "H111–S107–Si71": 75, "N103–Si71–S107": 77}, "imaginary_wavenumber_per_cm": 107, "bonded_neighbours_Å": {"Si71": "N66 1.79, N70 1.80, N58 1.86, S107 2.20", "N103": "H111 1.01, H105 1.02, H104 1.02", "S107": "C106 1.82, Si71 2.20", "H111": "N103 1.01"}, "bader_charges_e": {"Si71": 3.0, "N103": -1.15, "S107": -0.7, "H111": 0.35}, "gap_eV": {"r²SCAN+rVV10": 3.77, "HSE06-D3(BJ)": 4.44}, "dipole_e_Å": 0.36}, {"state": "the path's end", "is": "a minimum", "energy_eV": -0.61, "lengths_Å": {"H111–N103": 1.02, "Si71–S107": 2.15, "S107–H111": 3.5, "Si71–N103": 4.89}, "bonded_neighbours_Å": {"Si71": "N66 1.74, N70 1.78, N58 1.79, S107 2.15", "N103": "H111 1.02, H105 1.02, H104 1.02", "S107": "C106 1.82, Si71 2.15", "H111": "N103 1.02"}, "bader_charges_e": {"Si71": 3.07, "N103": -1.1, "S107": -0.75, "H111": 0.35}, "gap_eV": {"r²SCAN+rVV10": 3.77, "HSE06-D3(BJ)": 4.39}, "dipole_e_Å": 0.49}, {"state": "the surface after the step", "is": "a minimum", "lengths_Å": {"Si71–S107": 2.16}, "bonded_neighbours_Å": {"Si71": "N66 1.74, N70 1.78, N58 1.81, S107 2.16", "S107": "C106 1.82, Si71 2.16"}, "bader_charges_e": {"Si71": 3.06, "S107": -0.76}, "gap_eV": {"r²SCAN+rVV10": 3.84, "HSE06-D3(BJ)": 4.53}, "band_edges_from_the_vacuum_eV": {"r²SCAN+rVV10": {"highest_filled": -4.81, "lowest_empty": -0.97}, "HSE06-D3(BJ)": {"highest_filled": -5.44, "lowest_empty": -0.9}}, "dipole_e_Å": 0.3}, {"state": "the leaving gas", "is": "a molecule of NH₃", "lengths_Å": {"H111–N103": 1.01}, "bonded_neighbours_Å": {"N103": "H111 1.01, H104 1.01, H105 1.01", "H111": "N103 1.01"}, "bader_charges_e": {"N103": -1.05, "H111": 0.35}, "homo_lumo_gap_eV": {"r²SCAN+rVV10": 6.23, "HSE06-D3(BJ)": 6.76}}], "vibrations_at_its_top": {"method": "r²SCAN+rVV10, harmonic, with imaginary wavenumbers written as negative", "moving_atoms": "CH8N2SSi", "zero_point_energy_less_the_reactants_eV": 0.11, "wavenumbers_per_cm": [3597, 3464, 3396, 3248, 3140, 3086, 3052, 2980, 1623, 1582, 1540, 1467, 1455, 1325, 1274, 961, 947, 914, 892, 840, 714, 677, 660, 639, 553, 540, 384, 330, 291, 270, 261, 234, 181, 167, 116, 104, 89, 72, -114]}, "positions_Å": {"saddle 1": "N58 -0.23 1.37 12.28; N66 2.16 2.68 12.49; N70 2.37 -0.07 13.31; Si71 1.37 1.37 13.30; N103 0.35 1.04 14.84; H104 0.10 0.04 14.79; H105 -0.51 1.61 14.82; C106 3.90 0.75 15.94; S107 3.00 2.25 15.43; H108 3.23 -0.11 15.97; H109 4.70 0.52 15.23; H110 4.34 0.90 16.92; H111 0.95 1.28 15.64", "the surface after the step": "N58 -0.23 1.35 12.29; N66 2.22 2.70 12.58; N70 2.35 -0.04 13.32; Si71 1.30 1.39 13.27; C106 0.93 0.25 16.14; S107 0.95 1.88 15.34; H108 0.08 -0.34 15.81; H109 1.85 -0.28 15.93; H110 0.85 0.45 17.21"}}, {"sort": "scission of its S–H bond", "equation": "MeSH → SMe* + H*, by S–H scission, opening one of the face's Si–N bonds", "reacting_bonds": {"where_the_path's_search_began": "with the molecule's H brought to an NH bonded to two Si, and its S to a Si atom bonded to four N and one Si, across the bond between those", "bonds_to_form": ["H111–N72", "S107–Si69"], "bonds_to_break": ["S107–H111", "N72–Si69"]}, "outcome": "Two saddles were found on the path.", "values": [{"quantity": "barrier, from the bound molecule to the highest saddle", "eV": {"r²SCAN+rVV10": 0.7, "HSE06-D3(BJ)": 0.75, "optB88-vdW": 0.73, "rev-vdW-DF2": 0.67, "ωB97M-V": 0.83}, "agreement": "The slab's 5 methods with dispersion span 0.16 eV, or 23% of r²SCAN+rVV10's value."}, {"quantity": "energy of the highest saddle, from the reactants apart", "eV": {"r²SCAN+rVV10": 0.09, "HSE06-D3(BJ)": 0.05, "optB88-vdW": 0.06, "rev-vdW-DF2": 0.09, "ωB97M-V": 0.26}, "agreement": "The slab's 5 methods with dispersion agree on the sign, and span 0.21 eV, about a value near zero."}, {"quantity": "reaction energy with all the products on the surface, from the reactants apart", "eV": {"r²SCAN+rVV10": -0.52, "HSE06-D3(BJ)": -0.56, "optB88-vdW": -0.55, "rev-vdW-DF2": -0.47, "ωB97M-V": -0.45}, "agreement": "The slab's 5 methods with dispersion agree on the sign, and span 0.11 eV, or 21% of r²SCAN+rVV10's value."}], "states": [{"state": "saddle 1", "is": "a saddle", "energy_eV": 0.09, "lengths_Å": {"H111–N72": 1.24, "S107–Si69": 3.22, "S107–H111": 1.74, "N72–Si69": 1.82}, "angles_deg": {"S107–H111–N72": 154, "Si69–N72–H111": 95, "H111–S107–Si69": 43, "N72–Si69–S107": 64}, "imaginary_wavenumber_per_cm": 836, "bonded_neighbours_Å": {"Si69": "N50 1.73, N70 1.73, N57 1.75, N72 1.82, Si59 2.47", "N72": "H90 1.02, H111 1.24, Si69 1.82, Si59 1.84", "S107": "H111 1.74, C106 1.82", "H111": "N72 1.24, S107 1.74"}, "bader_charges_e": {"Si69": 3.17, "N72": -1.81, "S107": -0.53, "H111": 0.41, "sum over the atoms from the gas": -0.18}, "gap_eV": {"r²SCAN+rVV10": 3.43, "HSE06-D3(BJ)": 4.08}, "dipole_e_Å": 0.0}, {"state": "the path's end", "is": "a minimum", "energy_eV": -0.52, "lengths_Å": {"H111–N72": 1.01, "S107–Si69": 2.17, "S107–H111": 2.3, "N72–Si69": 3.31}, "bonded_neighbours_Å": {"Si69": "N50 1.73, N70 1.76, N57 1.77, S107 2.17", "N72": "H90 1.01, H111 1.01, Si59 1.72", "S107": "C106 1.82, Si69 2.17", "H111": "N72 1.01"}, "bader_charges_e": {"Si69": 3.07, "N72": -1.58, "S107": -0.72, "H111": 0.4, "sum over the atoms from the gas": -0.32}, "gap_eV": {"r²SCAN+rVV10": 3.89, "HSE06-D3(BJ)": 4.54}, "dipole_e_Å": 0.42}]}], "rates": {"about": "Rates are by transition-state theory, from each named method's energies on r²SCAN+rVV10's structures, with a value for each temperature. The spread is the range of the methods' logarithms. rev-vdW-DF2 and optB88-vdW are close kin, so their agreement shows little. Gases are ideal, with their translation, rigid rotation, symmetry number and spin. Calculated vibrations are r²SCAN+rVV10's harmonic ones, of the whole molecule and of the surface's light atoms that it engages. A small imaginary one counts as real, and any under 50 cm⁻¹ is raised to that. Estimated vibrations come from a rule of ours, which turns a gas's rigid motions into soft vibrations and is fitted to calculated ones, so their prefactors are only typical ones. On 919 calculated states, most of them outside that fit, it misses the free energy's thermal part by 12% on average (about 13-fold in a rate at 280 °C), and by far more with bulky ligands, so it's shifted to match a like calculated state where there is one. Every site is taken to cover 0.2 nm², to match the calculated one, to ignore its neighbours and to trap each molecule that strikes it while it's empty. Desorption follows from that by detailed balance. “At once” marks a constant over kT/h, about 10¹³ s⁻¹, where this theory fails and no spread is given. A reaction's rate is how fast an unreacted site is converted for good, if that were its only reaction. A product can fall back until its by-product leaves, or until a further step uses it up, which is assumed to take a second. Only the time that a site spends unreacted is counted, so a rate can exceed that step's. The rate includes the wait for a molecule, so it can't exceed the collisions, and methods that all reach that limit may still differ on the barrier. Tunnelling, other conformers and a weakly bound molecule's free gliding are left out, so the spread isn't the whole error. These are single steps on an ideal face, and not rates of growth.", "celsius": [150, 250, 350, 450], "gas_pressure_Pa": 10, "log10_collisions_with_a_site_per_second": [4.6, 4.5, 4.5, 4.5], "the_whole_molecule": {"vibrations": "calculated", "entropy_of_adsorption_J_per_mol_K_at_250_C_and_1_bar": -147, "desorption": {"log10_prefactor_per_second_at_250_C": 16.0, "arrhenius_activation_energy_eV_at_250_C": {"r²SCAN+rVV10": 0.51, "rev-vdW-DF2": 0.48, "optB88-vdW": 0.57, "HSE06-D3(BJ)": 0.6, "ωB97M-V": 0.47}, "log10_rate_constant_per_second": {"r²SCAN+rVV10": [9.8, 11.0, 11.8, 12.4], "rev-vdW-DF2": [10.3, 11.4, 12.1, 12.6], "optB88-vdW": [9.2, 10.5, 11.3, 12.0], "HSE06-D3(BJ)": [8.8, 10.2, 11.1, 11.7], "ωB97M-V": [10.3, 11.4, 12.1, 12.6], "spread": [1.5, 1.2, 1.0, 0.9]}}, "log10_share_of_sites_taken_if_it_did_not_react": {"r²SCAN+rVV10": [-5.3, -6.5, -7.3, -7.9], "rev-vdW-DF2": [-5.7, -6.8, -7.6, -8.1], "optB88-vdW": [-4.6, -6.0, -6.9, -7.5], "HSE06-D3(BJ)": [-4.2, -5.6, -6.6, -7.3], "ωB97M-V": [-5.7, -6.9, -7.7, -8.2], "spread": [1.5, 1.3, 1.1, 0.9]}}, "reactions": [{"equation": "NH₂* + MeSH → SMe* + NH₃", "vibrations": "calculated", "over_its_transition_state_from_the_bound_molecule": {"log10_prefactor_per_second_at_250_C": 11.8, "arrhenius_activation_energy_eV_at_250_C": {"r²SCAN+rVV10": 1.18, "rev-vdW-DF2": 1.09, "optB88-vdW": 1.16, "HSE06-D3(BJ)": 1.16, "ωB97M-V": 1.2}, "log10_rate_constant_per_second": {"r²SCAN+rVV10": [-2.3, 0.4, 2.2, 3.6], "rev-vdW-DF2": [-1.2, 1.3, 3.0, 4.2], "optB88-vdW": [-2.0, 0.6, 2.4, 3.7], "HSE06-D3(BJ)": [-2.1, 0.6, 2.4, 3.7], "ωB97M-V": [-2.5, 0.2, 2.1, 3.4], "spread": [1.3, 1.1, 0.9, 0.8]}}, "log10_reverse_rate_constant_per_second": {"r²SCAN+rVV10": [-2.1, 0.4, 2.1, 3.3], "rev-vdW-DF2": [-1.6, 0.8, 2.4, 3.6], "optB88-vdW": [-1.9, 0.5, 2.2, 3.4], "HSE06-D3(BJ)": [-2.4, 0.1, 1.9, 3.1], "ωB97M-V": [-2.7, -0.1, 1.7, 3.0], "spread": [1.1, 0.9, 0.7, 0.6]}, "desorption_of_its_by_product": {"log10_prefactor_per_second_at_250_C": 14.7, "arrhenius_activation_energy_eV_at_250_C": {"r²SCAN+rVV10": 0.45, "rev-vdW-DF2": 0.42, "optB88-vdW": 0.47, "HSE06-D3(BJ)": 0.47, "ωB97M-V": 0.46}, "log10_rate_constant_per_second": {"r²SCAN+rVV10": [9.3, 10.3, 11.0, 11.5], "rev-vdW-DF2": [9.7, 10.6, 11.3, 11.7], "optB88-vdW": [9.0, 10.1, 10.9, 11.3], "HSE06-D3(BJ)": [9.0, 10.1, 10.8, 11.3], "ωB97M-V": [9.2, 10.2, 10.9, 11.4], "spread": [0.7, 0.5, 0.5, 0.4]}}, "log10_chance_that_a_colliding_molecule_reacts_before_it_leaves": {"r²SCAN+rVV10": [-12.1, -10.6, -9.6, -8.8], "rev-vdW-DF2": [-11.5, -10.1, -9.1, -8.4], "optB88-vdW": [-11.2, -9.8, -8.9, -8.2], "HSE06-D3(BJ)": [-10.8, -9.6, -8.7, -8.0], "ωB97M-V": [-12.8, -11.2, -10.1, -9.2], "spread": [2.0, 1.6, 1.4, 1.2]}, "log10_rate_per_site_per_second_if_it_were_the_only_reaction": {"r²SCAN+rVV10": [-7.5, -6.1, -5.1, -4.3], "rev-vdW-DF2": [-6.9, -5.6, -4.7, -4.0], "optB88-vdW": [-6.6, -5.3, -4.4, -3.8], "HSE06-D3(BJ)": [-6.3, -5.1, -4.2, -3.6], "ωB97M-V": [-8.3, -6.7, -5.6, -4.8], "spread": [2.0, 1.6, 1.4, 1.2]}}, {"equation": "MeSH → SMe* + H*, by S–H scission, opening one of the face's Si–N bonds", "note": "By r²SCAN+rVV10 at 150 °C its product mostly falls back, so its rate rests on the assumed further step, and would be higher if that is quicker.", "vibrations": "calculated and estimated", "over_its_transition_state_from_the_bound_molecule": {"log10_prefactor_per_second_at_250_C": 13.1, "arrhenius_activation_energy_eV_at_250_C": {"r²SCAN+rVV10": 0.65, "rev-vdW-DF2": 0.62, "optB88-vdW": 0.68, "HSE06-D3(BJ)": 0.7, "ωB97M-V": 0.78}, "log10_rate_constant_per_second": {"r²SCAN+rVV10": [5.4, 6.9, 7.9, 8.6], "rev-vdW-DF2": [5.8, 7.2, 8.1, 8.8], "optB88-vdW": [5.1, 6.6, 7.6, 8.4], "HSE06-D3(BJ)": [4.8, 6.4, 7.5, 8.3], "ωB97M-V": [3.8, 5.6, 6.8, 7.7], "spread": [2.0, 1.6, 1.3, 1.1]}}, "log10_reverse_rate_constant_per_second": {"r²SCAN+rVV10": [6.4, 7.8, 8.7, 9.4], "rev-vdW-DF2": [7.0, 8.3, 9.1, 9.7], "optB88-vdW": [6.4, 7.8, 8.7, 9.4], "HSE06-D3(BJ)": [6.5, 7.9, 8.8, 9.5], "ωB97M-V": [5.3, 6.8, 7.9, 8.7], "spread": [1.7, 1.5, 1.2, 1.0]}, "log10_rate_of_first_reaching_its_product_per_site_per_second": {"r²SCAN+rVV10": [0.1, 0.3, 0.5, 0.7], "rev-vdW-DF2": [0.1, 0.4, 0.5, 0.7], "optB88-vdW": [0.5, 0.6, 0.8, 0.9], "HSE06-D3(BJ)": [0.6, 0.7, 0.9, 1.0], "ωB97M-V": [-1.9, -1.3, -0.8, -0.5], "spread": [2.5, 2.0, 1.7, 1.5]}, "log10_rate_per_site_per_second_if_it_were_the_only_reaction": {"r²SCAN+rVV10": [-6.3, -7.4, -8.2, -8.7], "rev-vdW-DF2": [-6.9, -7.9, -8.6, -9.1], "optB88-vdW": [-5.9, -7.1, -7.9, -8.5], "HSE06-D3(BJ)": [-5.9, -7.1, -7.9, -8.5], "ωB97M-V": [-7.2, -8.1, -8.8, -9.2], "spread": [1.3, 1.0, 0.9, 0.7]}}]}, "run_times": ["placing of the adsorbate's starts, by geometry alone: 2 s on 4 vCPUs (Intel Xeon).", "relaxations with a learned potential, and not DFT, 2 runs (111 atoms): 1 to 31 s each on one shared H100.", "anneals by molecular dynamics, and relaxations with a learned potential, and not DFT, 3 runs (107 to 111 atoms): 21 to 34 s each on one shared H100.", "search for poses with the learned potential PET-MAD-S 1.6.0 and D3 (111 atoms): 1,153 s on 16 vCPUs (AMD EPYC).", "r²SCAN+rVV10 relaxation, with the learned potential PET-MAD choosing the steps, 12 runs (105 to 111 atoms): 28 to 97 s each on 16 vCPUs (AMD EPYC, Intel Xeon).", "r²SCAN+rVV10 single point, with a search for lower electronic states, 17 runs (105 to 111 atoms): 36 to 232 s each on 16 vCPUs (AMD EPYC, Intel Xeon).", "r²SCAN+rVV10 relaxation of a molecule in the DFT code, with the learned potential PET-MAD choosing the steps, 2 runs (4 to 6 atoms): 19 to 49 s each on 8 vCPUs (AMD EPYC, Intel Xeon).", "r²SCAN+rVV10 single point of a molecule in the DFT code, with a search for lower electronic states, 2 runs (4 to 6 atoms): 22 to 36 s each on 8 vCPUs (AMD EPYC, Intel Xeon).", "search for the step's paths with the learned potential PET-MAD and D3(BJ), 2 runs (111 atoms): 3,218 to 4,266 s each on 32 vCPUs (AMD EPYC).", "first guesses at the step's saddles with the learned potential PET-MAD and D3(BJ), 2 runs (111 atoms): 391 to 406 s each on 16 vCPUs (AMD EPYC).", "searches for saddles and their ends with a learned potential, and not DFT, 6 runs (111 atoms): 33 to 266 s each on one shared H100.", "turning groups about their bonds, with no energies, 2 runs: 2 s each on 4 vCPUs (AMD EPYC, Intel Xeon).", "checks of the proposed structures with the learned potential PET-MAD and D3(BJ), 2 runs (111 atoms): 170 to 237 s each on 8 vCPUs (Intel Xeon).", "r²SCAN+rVV10 search for saddles and their ends in the DFT code, with the learned potential PET-MAD choosing the steps, 2 runs (111 atoms): 895 to 1,263 s each on 32 vCPUs (AMD EPYC, Intel Xeon).", "rev-vdW-DF2 single point of a molecule in the DFT code, with a search for lower electronic states, 2 runs (4 to 6 atoms): 10 to 13 s each on 8 vCPUs (AMD EPYC).", "optB88-vdW single point of a molecule in the DFT code, with a search for lower electronic states, 2 runs (4 to 6 atoms): 11 to 12 s each on 8 vCPUs (AMD EPYC).", "HSE06-D3(BJ) single point of a molecule in the DFT code, with a search for lower electronic states, 2 runs (4 to 6 atoms): 11 s each on 8 vCPUs (AMD EPYC).", "ωB97M-V single point of a molecule in the DFT code, with a search for lower electronic states, 2 runs (4 to 6 atoms): 27 to 31 s each on 8 vCPUs (AMD EPYC).", "rev-vdW-DF2 single point, with a search for lower electronic states, 2 runs (105 to 111 atoms): 24 to 28 s each on 16 vCPUs (AMD EPYC).", "optB88-vdW single point, with a search for lower electronic states, 2 runs (105 to 111 atoms): 23 to 73 s each on 16 vCPUs (AMD EPYC, Intel Xeon).", "HSE06-D3(BJ) single point, with a search for lower electronic states (105 atoms): 13 s on one H200.", "ωB97M-V single point, with a search for lower electronic states (105 atoms): 25 s on one H200.", "rev-vdW-DF2 single points on 5 structures in the DFT code, with a search for lower electronic states, 2 runs (111 atoms): 167 to 225 s each on 16 vCPUs (AMD EPYC, Intel Xeon).", "optB88-vdW single points on 5 structures in the DFT code, with a search for lower electronic states, 2 runs (111 atoms): 171 to 322 s each on 16 vCPUs (AMD EPYC, Intel Xeon).", "HSE06-D3(BJ) single points on 5 structures in the DFT code, with a search for lower electronic states, 2 runs (111 atoms): 61 to 74 s each on one H100.", "ωB97M-V single points on 5 structures in the DFT code, with a search for lower electronic states, 2 runs (111 atoms): 113 to 114 s each on one H100.", "r²SCAN+rVV10 search for saddles and their ends in the DFT code, with the learned potential PET-MAD choosing the steps (111 atoms): 887 s on 16 vCPUs (AMD EPYC).", "r²SCAN+rVV10 force constants by finite differences in the DFT code, 12 runs (105 to 111 atoms): 76 to 652 s each on 16 vCPUs (AMD EPYC, Intel Xeon).", "r²SCAN+rVV10 force constants by finite differences in the DFT code, 2 runs (4 to 6 atoms): 107 to 196 s each on 8 vCPUs (AMD EPYC, Intel Xeon).", "HSE06-D3(BJ) single point, with a search for lower electronic states (111 atoms): 608 s on 16 vCPUs (Intel Xeon).", "ωB97M-V single point, with a search for lower electronic states (111 atoms): 734 s on 16 vCPUs (Intel Xeon)."]}